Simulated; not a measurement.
{"formula": "Cu2CoSnS4", "space_group": "I-42m", "property": "relaxed structure and ground state", "method": {"name": "r²SCAN+D4", "program": "dft", "in_general": "The crystal is relaxed with density functional theory in a plane-wave PAW code, using r²SCAN+D4, with spin. That is r²SCAN, a meta-GGA functional, with the D4 correction for dispersion forces. DFT starts from a learned potential's guess (PET-MAD or PET-OMat) where that lies near the starting structure, and from the starting structure too where the guess goes far. A few collinear magnetic orders are tried wherever a moment survives, and the relaxation keeps the starting symmetry unless such an order lowers it. All this is at 0 K, for perfectly ordered crystals, without zero-point energy, spin–orbit coupling or a Hubbard U. D4 adds an attraction between pairs of atoms, whose strength goes by their elements, their numbers of neighbours and their estimated charges, and a term for triples. For many elements the pairs' strength can change abruptly with the number of neighbours, which put steps of up to 40 meV per atom in the energies of their measured crystals as we scaled the cells. Such steps turned up with Be, Na, Mg, K, Ca, Cr, Mn, Fe, Co, Ni, Rb, Sr, Tc, Ru, Pd, In, Sn, Cs, Ba, Eu, Re, Os, Tl and Pb, though seldom with some of them. Smaller ones, of up to about 7 meV per atom, also turned up with some of the other elements, most often Mo and W."}, "notes": ["The dispersion term of r²SCAN+D4 can change abruptly with an atom's number of neighbours. As we scaled measured crystals' cells, this put steps of up to 9 meV per atom in the energies of some with Co, and of up to 7 meV per atom in the energies of some with Sn. We didn't check this crystal or its elements' references for such a step. One could make its cell and energy wrong."], "values": {"volume_Å3_per_atom": 19.11, "density_g_per_cm3": 4.7, "formation_energy_eV_per_atom": -0.471, "band_gap_eV": 0.68, "least_direct_gap_eV": 0.77, "magnetic_order": "antiferromagnetic", "net_spin_moment_μB_per_formula_unit": 0.0, "largest_atomic_spin_moment_μB": 2.22}, "structure": {"cell": {"a": 5.353, "c": 10.671}, "sites": [["Cu", "4d", 0, 0.5, 0.25], ["Co", "2a", 0, 0, 0], ["Sn", "2b", 0, 0, 0.5], ["S", "8i", 0.2361, 0.2361, 0.1316]], "relaxed_in": "r²SCAN+D4", "starting_structure": "a measured one from the Crystallography Open Database", "before_relaxation": {"space_group": "I-42m", "cell": {"a": 5.396, "c": 10.789}, "sites": [["Cu", "4d", 0, 0.5, 0.25], ["Co", "2a", 0, 0, 0], ["Sn", "2b", 0, 0, 0.5], ["S", "8i", 0.2421, 0.2421, 0.1332]]}}, "measured": ["Measured at an unlisted temperature: a = 5.396 Å and c = 10.789 Å (Gulay et al., Journal of Alloys and Compounds 377, 306, 2004; COD 1533607). The relaxed volume is 2.7% smaller. In the measured cell, the relaxed fractional coordinates put every atom within 0.05 Å of its measured place."], "notes_on_the_results": {"notes": ["Relaxed Cu₂CoSnS₄: space group I-42m, 8 atoms in the primitive cell, 19.11 Å³ per atom, 4.70 g/cm³", "Neighbours: Cu has 4 S at 2.28 Å [CuS₄ tetrahedron]. Co has 4 S at 2.27 Å [CoS₄ tetrahedron, angles 104 to 112°]. Sn has 4 S at 2.44 Å [SnS₄ tetrahedron]. S has 1 Co at 2.27 Å, 2 Cu at 2.28 Å and 1 Sn at 2.44 Å. The shortest Cu–Co distance is 3.78 Å, Cu–Sn 3.78 Å, Cu–Cu 3.79 Å and Co–Sn 3.79 Å.", "Formation energy: −0.471 eV per atom, from fcc Cu (space group Fm-3m), ferromagnetic fcc Co (space group Fm-3m; r²SCAN+D4 puts this form 26 meV per atom lower than hcp Co), grey Sn (space group Fd-3m) and orthorhombic S₈ (space group Fddd).", "Magnetism: antiferromagnetic, with no net moment. Spins are opposed in half of the Co–Co pairs at 5.35 Å and in half at 6.54 Å. The spins form alternating (101) layers, 4.8 Å apart. The moments within atomic spheres, whose radii are about 0.4 of each atom's shortest bond and so grow with it, are Cu ±0.04, Co ±2.22, S ±0.05 μB.", "This is the lowest state found from five collinear starts. On the structure relaxed from parallel spins, rougher runs with fewer k-points give the states these energies in meV per Co, by the share of Co–Co pairs that are opposed: this order (half at 5.36 Å and half at 6.54 Å), −31; none at 5.36 Å and all at 6.54 Å, −21; all at 5.36 Å and half at 6.54 Å, −17.5; parallel, 0. With each relaxed and with the full k-points, this state lies 29 meV per Co below parallel spins. The list leaves out the state without moments, which lies at +1450.", "Band gap (r²SCAN+D4): 0.68 eV, indirect. The least direct gap is 0.77 eV. That is in the zone of the magnetic cell, which is twice as large as the crystal's primitive cell and folds its bands."]}, "run_times": {"this_calculation": ["r²SCAN+D4 single point, 9 runs: from 4 s (8 atoms, 75 k-points, light settings) to 43 s (16 atoms, 64 k-points, spin-polarised, light settings) on 4 vCPUs, summing to 2.7 min.", "r²SCAN+D4 single point, 2 runs (16 atoms, spin-polarised): 10 s (64 k-points, light settings) and 32 s (144 k-points) on 16 vCPUs.", "r²SCAN+D4 relaxation (8 atoms, 147 k-points, spin-polarised, 6 steps): 16 s on 4 vCPUs (AMD EPYC).", "r²SCAN+D4 relaxation (16 atoms, 64 k-points, spin-polarised, 4 steps): 19 s on 16 vCPUs (Intel Xeon).", "r²SCAN+D4 single point with band energies, 2 runs (16 atoms, 144 k-points, spin-polarised): 33 s (bands at 55 k-points) and 90 s (bands at 143 k-points) on 16 vCPUs.", "Together these used 61 vCPU-minutes."]}}